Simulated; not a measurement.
{"formula": "NiPd2Cu", "space_group": "Fm-3m", "property": "optical response and colour of a metal", "method": {"name": "r²SCAN", "program": "dft", "known_error": "In our tests on 21 metals, its reflectance near 633 nm missed the measured one by 4 percentage points in the median, but by 19 to 28 in copper, TiN and AuAl₂, and in an earlier test by 38 in VN."}, "notes": ["The spectrum is that of independent particles, without local fields or spin–orbit coupling. The free electrons' damping isn't calculated, but taken as 0.1 eV. The transitions between bands are smeared by 0.1 eV, and their lifetimes, which would smooth peaks and dips, are left out.", "A reflectance is a flat surface's at normal incidence, and the colour is that of its mirror reflection in daylight. They and ε are means over polarisations. The film is free-standing and has that mean ε, and the sunlight is AM1.5G. The sphere is far smaller than the wavelength, and a value for a range is a mean over photon energy.", "r²SCAN puts the filled d bands of Cu too high, so any transitions from them begin too low, in a true metal by some tenths of an eV. These are the figures of the magnetic order that is given, and can change much with that order. The plasma energy and colour can be far off if the moments are false.", "The lowest plasmon is taken as the first energy at which ε₁ rises through zero with an ε₂ under 2, or under 5 if that zero is sharp.", "The remaining notes are on the crystal's structure and ground state.", "r²SCAN can give a metal moments that are too large, or that the real one lacks, and can choose the wrong order."], "structure": {"cell": {"a": 5.94}, "sites": [["Ni", "4a", 0, 0, 0], ["Pd", "8c", 0.25, 0.25, 0.25], ["Cu", "4b", 0.5, 0.5, 0.5]], "relaxed_in": "r²SCAN", "starting_structure": "a calculated one from the Alexandria database"}, "values": {"unscreened_plasma_energy_of_free_electrons_eV": 5.41, "lowest_plasmon_eV": null, "interband_onset_eV": null, "reflectance_percent": {"450 nm": 62, "550 nm": 67, "633 nm": 70, "650 nm": 70}, "permittivity_at_633_nm": {"ε1": -14, "ε2": 21}, "interband_ε2": {"0.5 eV": 62, "0.75 eV": 32, "1 eV": 49, "1.25 eV": 49, "1.5 eV": 34, "2 eV": 19, "3 eV": 9.9, "5 eV": 4.7}, "plasmonic_quality_−ε1/ε2_at_633_nm": 0.69, "colour_CIELAB": {"L*": 86, "a*": 0, "b*": 4, "C*": 4}, "sunlight_absorbed_by_an_opaque_piece_percent": 30, "daylight_through_a_10_nm_film_percent": 23, "absorption_of_a_small_sphere_in_water_um2_per_um3": {"400 to 700 nm": 17, "700 to 1350 nm": 3.3}, "mean_interband_ε2_from_800_to_2500_nm": 43}, "ground_state": {"method": "r²SCAN", "program": "dft", "energy_above_hull_meV_per_atom": 45, "magnetic_order": "ferromagnetic"}, "notes_on_the_results": {"notes": ["The mean ε₁ first rises through zero at 7.56 eV, but with an ε₂ of 2.2 that is too damped to count as a plasmon. With such a loss a zero counts only if its width is under a fifth of its energy, and this one's width is 4.40 eV. The mean ε has no plasmon up to 24 eV.", "Up to 8 eV, the mean ε₂ of the transitions between bands has a local peak of 53 at 1.1 eV. It is already over 1 at 0.3 eV, the lowest energy that is looked at, so no onset is given.", "The absorption of a small sphere of it in water has no strong, clear peak between 0.5 and 5 eV, but rises to 94 μm² per μm³ by 5 eV. The sphere's plasmon needs ε₁ near −3.5 and a small ε₂."]}, "run_times": {"this_property": ["r²SCAN single point with independent-particle optics (4 atoms, 16×16×16 k-mesh, 71 bands, k·p interpolation between the k-points, spin-polarised): 1.8 min on 4 vCPUs (Intel Xeon)."]}}